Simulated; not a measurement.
{"formula": "K3PdH5", "space_group": "P4/mbm", "property": "large polarons", "method": {"name": "r²SCAN, by Fröhlich's model and Feynman's solution of it, from the band masses, the Born charges and the vibrations at Γ", "program": "dft", "known_error": "In our tests on six simple semiconductors and halides, the electrons' coupling lay within 20% of the value that follows from measurements in five (listed by Devreese, arXiv:cond-mat/0004497) and was half of it in CuCl (whose measured phonon we took from memory), and holes, edges of d or f bands and compounds of Pb, Bi or Po weren't tested."}, "notes": ["Masses are in electron masses, at the polar phonons' energy from each band edge, and α is the Fröhlich coupling. The model leaves out short-range forces, which can trap a carrier whatever its α.", "The remaining notes are on the crystal's structure and ground state.", "The gap in r²SCAN is typically 20 to 30% too narrow, by our tests."], "structure": {"cell": {"a": 7.347, "c": 5.788}, "sites": [["K", "2a", 0, 0, 0], ["K", "4h", 0.1833, 0.6833, 0.5], ["Pd", "2d", 0, 0.5, 0], ["H", "2b", 0, 0, 0.5], ["H", "8k", 0.3869, 0.8869, 0.1987]], "relaxed_in": "r²SCAN", "starting_structure": "a measured one, of the deuterated compound, from the Crystallography Open Database"}, "values": {"electron_frohlich_coupling": 4.73, "electron_polaron_binding_meV": 190, "electron_polaron_mass_m_e": 3.7, "hole_frohlich_coupling": 5.86, "hole_polaron_binding_meV": null, "hole_polaron_mass_m_e": null, "mean_longitudinal_polar_phonon_meV": 38}, "ground_state": {"method": "r²SCAN", "program": "dft", "energy_above_hull_meV_per_atom": 0, "magnetic_order": "none"}, "notes_on_the_results": {"notes": ["ε∞ is 3.00 and ε₀ is 8.13, and 1/ε∞ − 1/ε₀, as a mean over directions, is 0.211. The longitudinal polar modes that screen most lie between 11 and 194 meV. One mean stands for them only roughly.", "Electrons, at Z: the conductivity mass is 1.1, and α uses ⟨√m⟩² = 1.1, over 2 bands. Summed over the polar modes, α is 4.73, and with a mean phonon of 37 meV the length √(ħ/2mω) is 9.7 Å. The polaron is bound by 190 meV, and its mass is 3.7. The bands' mixing, which is left out, would make the polaron heavier.", "Holes, at Z: the conductivity mass is 1.7, and α uses ⟨√m⟩² = 1.7. Summed over the polar modes, α is 5.86, and with a mean phonon of 38 meV the length √(ħ/2mω) is 7.7 Å. The polaron is bound by 248 meV, and its mass is 11. The polaron's binding and mass count as no value, since so strongly coupled a carrier may well trap itself and hop, which a large polaron's model doesn't describe."]}, "run_times": {"this_property": ["r²SCAN DFPT Γ-point phonons, permittivity and Born charges with their ground state (18 atoms, 36 k-points, further k-points of its own for the field's response): 24 s on 16 vCPUs (AMD EPYC).", "r²SCAN single point with band energies (18 atoms, 36 k-points, bands at 49 k-points): 8 s on 16 vCPUs (AMD EPYC).", "Together these used 8.5 vCPU-minutes."]}}